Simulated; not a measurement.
{"formula": "In2TeS5", "space_group": "P1", "property": "Seebeck coefficient against doping and temperature", "of": {"carriers": "electrons"}, "method": {"name": "Boltzmann equation at a constant relaxation time, on r²SCAN's bands with spin–orbit coupling and without rVV10", "program": "The DFT code and BoltzTraP2 26.3.1", "known_error": "In our only tests with gaps over 1 eV in r²SCAN, on three oxides and TiCoSb, whose gaps reach 2.2 eV, it fell short of all 14 measured coefficients, typically by a third."}, "notes": ["BoltzTraP2 interpolated the bands from 449 k-points that symmetry leaves distinct, and misses further points near the edges by about 1 meV.", "Each mass is that of one parabolic band with as many electrons and the same conductivity or Seebeck coefficient.", "The values without an axis are for grains of all orientations side by side. In so low a symmetry the axes are the conductivity's principal ones, which are found anew at each doping and temperature.", "While one sign of carrier conducts, the coefficient depends on how the relaxation time changes with energy, and not on its length. The second set of values has scattering in proportion to the density of states, which in doped crystals missed measurements by more, nearly always falling short, and sometimes had the wrong sign.", "The highest power factor is sought among the dopings of 10¹⁷ to 10²¹ per cm³ that give the coefficient the carriers' own sign, and leave the Fermi level within 0.5 eV of the gap.", "Doping only moves the Fermi level in the static crystal's bands, which is crude at 10²¹ per cm³. Phonon drag and polarons are left out, and whether the crystal can be so doped or so heated isn't calculated.", "The remaining notes are on the crystal's structure and ground state.", "The gap in r²SCAN+rVV10 is typically 20 to 30% too narrow, by our tests."], "structure": {"cell": {"a": 6.708, "b": 6.809, "c": 6.78, "alpha": 112.81, "beta": 98.18, "gamma": 120.93}, "sites": [["In", "1a", 0, 0, 0], ["In", "1a", 0.2799, 0.6276, 0.8817], ["Te", "1a", 0.0025, 0.5732, 0.2922], ["S", "1a", 0.2342, 0.4301, 0.4095], ["S", "1a", 0.239, 0.9212, 0.7754], ["S", "1a", 0.3258, 0.9517, 0.2963], ["S", "1a", 0.6328, 0.6148, 0.9713], ["S", "1a", 0.8805, 0.2384, 0.8499]], "relaxed_in": "r²SCAN+rVV10", "starting_structure": "a calculated one from the Alexandria database"}, "values": {"net_doping_per_cm3": [1e+18, 1e+19, 1e+20, 1e+21], "seebeck_coefficient_microvolt_per_K": {"300 K": [-576, -380, -200, -50], "600 K": [-668, -470, -274, -95], "900 K": [-711, -512, -315, -126]}, "seebeck_coefficient_with_scattering_by_density_of_states_microvolt_per_K": {"300 K": [-480, -287, -132, -28], "600 K": [-606, -409, -221, -59], "900 K": [-660, -462, -267, -86]}, "seebeck_coefficient_by_axis_microvolt_per_K": {"best conducting": {"300 K": [-586, -390, -207, -49], "600 K": [-671, -473, -277, -94], "900 K": [-710, -512, -315, -123]}, "second": {"300 K": [-557, -362, -187, -50], "600 K": [-659, -461, -268, -92], "900 K": [-705, -507, -310, -123]}, "third": {"300 K": [-553, -357, -179, -62], "600 K": [-666, -468, -277, -130], "900 K": [-739, -541, -346, -176]}}, "conductivity_over_relaxation_time_1e18_per_ohm_m_s": {"300 K": [0.024, 0.24, 2.3, 19], "600 K": [0.021, 0.21, 2.1, 18], "900 K": [0.018, 0.18, 1.8, 16]}, "conductivity_over_relaxation_time_by_axis_1e18_per_ohm_m_s": {"best conducting": {"300 K": [0.047, 0.47, 4.7, 41], "600 K": [0.044, 0.44, 4.3, 38], "900 K": [0.039, 0.39, 3.8, 33]}, "second": {"300 K": [0.021, 0.2, 1.8, 14], "600 K": [0.016, 0.16, 1.6, 13], "900 K": [0.014, 0.14, 1.3, 11]}, "third": {"300 K": [0.004, 0.039, 0.35, 2.4], "600 K": [0.003, 0.03, 0.29, 2.6], "900 K": [0.0028, 0.028, 0.28, 2.7]}}, "fermi_level_above_the_conduction_band_bottom_eV": {"300 K": [-0.1, -0.04, 0.03, 0.17], "600 K": [-0.27, -0.15, -0.02, 0.16], "900 K": [-0.46, -0.28, -0.1, 0.13]}, "conductivity_mass_in_electron_masses": {"300 K": [1.2, 1.2, 1.2, 1.5], "600 K": [1.3, 1.3, 1.4, 1.6], "900 K": [1.5, 1.5, 1.6, 1.8]}, "seebeck_mass_in_electron_masses": {"300 K": [1.9, 1.9, 2.1, 1.7], "600 K": [1.9, 1.9, 1.9, 1.7], "900 K": [1.8, 1.8, 1.8, 1.6]}, "highest_power_factor_over_relaxation_time_1e10_W_per_m_K2_s": {"300 K": 10, "600 K": 21, "900 K": 28}, "doping_at_that_power_factor_per_cm3": {"300 K": 2e+20, "600 K": 4e+20, "900 K": 5e+20}, "seebeck_coefficient_at_that_power_factor_microvolt_per_K": {"300 K": -144, "600 K": -166, "900 K": -178}, "gap_of_these_bands_eV": 1.93}, "ground_state": {"method": "r²SCAN+rVV10", "program": "dft", "energy_above_hull_meV_per_atom": 114, "magnetic_order": "none"}, "notes_on_the_results": {"notes": ["The bands have a gap of 1.93 eV, against a gap of 2.02 eV without spin–orbit coupling.", "Within 0.3 eV of their bottom, the conduction bands have minima at a point near k = (0.47, 0, 0.07) (2 valleys, in one spin–orbit branch), at a point near k = (0, 0.06, 0.07) (2 valleys, in one spin–orbit branch, 0.22 eV higher) and at a point near k = (0.21, 0.32, −0.39) (2 valleys, in one spin–orbit branch, 0.26 eV higher). Here k is in the reciprocal axes of the conventional cell. Valleys with a barrier of under 15 meV between them count as one. Where the coupling parts the spins, a valley that is named for a point may lie beside it."]}, "run_times": {"this_property": ["r²SCAN single point (8 atoms, 48 k-points): 9 s on 4 vCPUs (AMD EPYC).", "r²SCAN single point (8 atoms, 210 k-points): 10 s on 16 vCPUs (AMD EPYC).", "r²SCAN single point with band energies (8 atoms, 48 k-points, bands at 162 k-points): 10 s on 16 vCPUs (AMD EPYC).", "r²SCAN single point with band energies (8 atoms, 48 k-points, bands at 45 k-points): 15 s on 4 vCPUs (AMD EPYC).", "r²SCAN+SOC single point with band energies, 3 runs (8 atoms, 48 k-points): from 21 s (bands at 74 k-points) to 61 s (bands at 309 k-points) on 16 vCPUs (AMD EPYC), summing to 1.8 min.", "BoltzTraP2, band interpolation and Boltzmann transport (8 atoms, 16 bands, 449 irreducible k-points): 11 s on 4 vCPUs (AMD EPYC).", "BoltzTraP2, band interpolation and search for valleys (8 atoms, 16 bands, 449 irreducible k-points): 6 s on 4 vCPUs (AMD EPYC).", "Together these used 37 vCPU-minutes."]}}